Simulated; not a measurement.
{"formula": "YSc3Pt4", "space_group": "P4/mmm", "property": "electric field gradients and quadrupole couplings", "method": {"name": "r²SCAN", "program": "dft", "known_error": "These runs use's own PAW data, which differ from the ground state's."}, "notes": ["The gradients are for atoms at rest. Vzz is the tensor's principal value of largest size. A coupling is the size of eQVzz/h, for the isotope's tabulated quadrupole moment Q (Stone, IAEA, INDC(NDS)-0833, 2021). A site's number counts its element's sites in the structure's order.", "Spin–orbit coupling is left out, which can move the gradients at and beside Pt. In our tests it moved some heavy elements' by next to nothing, and Bi's in Bi₂Se₃ by over half.", "We haven't compared a gradient at Pt with measurement, so the known error doesn't cover it."], "caution": "Some of these results are doubtful; see the notes after them.", "structure": {"cell": {"a": 4.716, "c": 6.686}, "sites": [["Y", "1a", 0, 0, 0], ["Sc", "1b", 0, 0, 0.5], ["Sc", "1c", 0.5, 0.5, 0], ["Sc", "1d", 0.5, 0.5, 0.5], ["Pt", "4i", 0, 0.5, 0.2638]], "relaxed_in": "r²SCAN", "starting_structure": "a calculated one from the Alexandria database"}, "values": {"sites": {"Y": {"Vzz_1e21_V_per_m2": null}, "Sc1": {"Vzz_1e21_V_per_m2": 0.8, "asymmetry": 0.0, "isotope": "45Sc", "quadrupole_coupling_size_MHz": 4.24, "highest_NQR_line_MHz": 0.908}, "Sc2": {"Vzz_1e21_V_per_m2": -0.87, "asymmetry": 0.0, "isotope": "45Sc", "quadrupole_coupling_size_MHz": 4.64, "highest_NQR_line_MHz": 0.993}, "Sc3": {"Vzz_1e21_V_per_m2": 0.16, "asymmetry": 0.0, "isotope": "45Sc", "quadrupole_coupling_size_MHz": 0.862, "highest_NQR_line_MHz": 0.185}, "Pt": {"Vzz_1e21_V_per_m2": 4.52, "asymmetry": 0.42, "Vzz_axis": "at right angles to c"}}}, "ground_state": {"method": "r²SCAN", "program": "dft", "energy_above_hull_meV_per_atom": 58, "magnetic_order": "none"}, "notes_on_the_results": {"notes": ["In 10²¹ V/m², Vzz comes out as −0.38 (asymmetry 0.00) at Y. That isn't given as a value, since it changes much with the k-points.", "At Pt, a coarser mesh of k-points changes the gradient by 9%.", "By Löwdin's projections in the DFT code, Pt's d orbitals hold 9.06 electrons, and dxy + dx²−y² − (dxz + dyz)/2 − dz² is 0.00, with z along the axis of Vzz. These counts move charge from anions to cations, so they compare only between sites with like neighbours, and to about 0.03 electron. A positive imbalance makes Vzz more positive, but uneven p orbitals, which aren't counted, often outweigh it.", "The gradient at Pt is what is left of large parts that cancel.", "At Sc1, Sc2 and Sc3, a coarser mesh of k-points may change the gradient by up to a quarter, or by 0.04 × 10²¹ V/m² where it is small."]}, "run_times": {"this_property": ["r²SCAN single point with electric field gradients (8 atoms, 2,592 k-points): 44 s on 4 vCPUs (Intel Xeon).", "r²SCAN single point with electric field gradients on a coarser k-mesh as a check (8 atoms, 1,280 k-points): 13 s on 4 vCPUs (AMD EPYC).", "r²SCAN single point (8 atoms, 576 k-points): 24 s on 4 vCPUs (AMD EPYC).", "Together these used 5.4 vCPU-minutes."]}}